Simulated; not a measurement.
{"step": "C2H4* → CH2CH* + H*", "face": "RuAl(100)", "about": "Part of a network of reactions for the thermal atomic layer deposition of RuAl on itself. The slab was cut from the crystal at rev-vdW-DF2's lattice (a = 2.993 Å), and is 8.8 Å thick, with its lowest 57% of atoms held and Al outermost. In rev-vdW-DF2 it had the lowest surface energy of 8 endings of 5 low-index faces that aren't polar, each in its smallest cell, at chemical potentials midway between those of the film's equilibria with its two neighbouring solids. In rev-vdW-DF2's tests of this slab with Cl, CO and an adatom, a finer k-mesh than the energies' moved an energy of adsorption by up to 0.02 eV (0.9%), a wider cell (where the site was the same) by 0.02 eV (0.9%), and more held layers by 0.02 eV (1.2%), where the percentages are of those energies' mean size.", "method": "Plane-wave PAW DFT in our DFT code. rev-vdW-DF2 made the structures and vibrations, from starts that learned potentials proposed, and r²SCAN+rVV10, optB88-vdW and RPBE are single points on those structures. optB88-vdW is close kin to rev-vdW-DF2, so their agreement shows little, and RPBE has no dispersion, so it binds large fragments too weakly. A star marks what is adsorbed. Each fragment is alone in its cell on a clean face, where a film that grows is crowded and rough. Energies are electronic, with no zero-point energy unless they say so. The slab is Al48Ru36, with its lowest 48 atoms held, in a cell of 1.07 nm² by 25 Å, with a dipole correction. Its k-mesh is 2×2 shifted for structures and 3×3 for energies, which are extrapolated from a Gaussian smearing of 0.2 eV. Each energy had a search for lower electronic states. rev-vdW-DF2's also tested for a magnet, and the other methods have spin only where it found one. Wavenumbers are with the slab held still, so by the reduced mass the stretch of a bond to one of its atoms is too low, by up to about half where that atom is much the lighter. Reactants and products are each at their lowest found, and apart, from runs that aren't among those timed here. Free molecules and solids were relaxed in rev-vdW-DF2 too, in cells and meshes of their own, and each method has one cutoff for them and the slab. Atoms count as bonded within 1.22 times the sum of their covalent radii plus 0.1 Å, and hollows of different stacking aren't told apart.", "search": "The learned potential PET-MAD began 18 scans and 40 guesses with the bonds half made, and refined the lowest, which it also tried at 24 other places. Another learned potential climbed from 32 copies of the lowest tops. DFT tried 1 of the lowest paths, and a lower one may exist. Moves between sites and conformers are taken to be faster than the step. One calculator jumped between all these structures, which is the likely cause of any warning on its trajectory's energy.", "known_errors": ["Against 15 barriers of small molecules on Ru, Rh, Ir and NiAl, derived from measurements (three are those of functionals that match molecular beams, one of them RPBE), the mean absolute error was 0.41 eV (46% of the mean size) in rev-vdW-DF2, 0.50 (55%) in r²SCAN+rVV10, 0.35 (39%) in optB88-vdW and 0.16 (18%) in RPBE. On average rev-vdW-DF2 put the 7 from the gas 0.56 eV (77%) too low, the 5 splittings on the surface 0.29 eV (31%) too low and the 3 recombinations 0.28 eV (22%) too high. In rev-vdW-DF2, 29 differences between them of over 0.2 eV (0.87 on average) were 58% off, and 86% had the right sign. So rev-vdW-DF2 missed our pass mark (0.2 eV and 25%, with differences under 50% off and 85% right in sign). RPBE met it. Trends between faces are barely tested. No measured case had a halogen, a precursor or a large ligand, or was on Mo or a silicide.", "A random 162 steps were searched again on PET-MAD alone, about three times as hard and from another seed. In rev-vdW-DF2 its top was over 0.1 eV lower (about 14% of a typical barrier) in 24, and that much higher in 11. Only 10 of the lower ones were converged saddles that lead to the products, and those were at most 0.5 eV lower.", "As a test of the program alone, VASP made r²SCAN+rVV10 single points on the same structures for 1099 steps of smaller fragments without spin. Its barriers differed from our DFT code's by a mean 0.004 eV (0.6% of their mean size), and by at most 0.03."], "outcome": "The top is a saddle that was converged on DFT's forces, with a negative curvature along its mode. DFT relaxations from its two sides gave the structures before and after it. Those could stop at 0.05 eV/Å, so either may be a shelf and no true minimum.", "top_above_the_reactants_eV": {"rev-vdW-DF2": 1.15, "r²SCAN+rVV10": 1.04, "optB88-vdW": 1.25, "RPBE": 1.32, "range": "0.28 eV, 24% of their mean size (0.21 eV without RPBE)"}, "top_above_the_free_molecule_eV": {"rev-vdW-DF2": 0.21, "r²SCAN+rVV10": 0.23, "optB88-vdW": 0.24, "RPBE": 0.82, "range": "0.61 eV, 163% of their mean size (0.03 eV without RPBE)", "signs": "agree"}, "reaction_energy_eV": {"rev-vdW-DF2": 0.57, "r²SCAN+rVV10": 0.63, "optB88-vdW": 0.5, "RPBE": 0.48, "range": "0.15 eV, 28% of their mean size (0.13 eV without RPBE)", "signs": "agree"}, "rates": {"about": "By transition-state theory, at kT/h over the highest in free energy of the top and the two sides, with no tunnelling, diffusion or count of equivalent paths. Where two fragments meet, a constant is per site, and is to be multiplied by both coverages. The adsorbate's atoms vibrate harmonically on a rigid slab, with imaginary modes and those under 50 cm⁻¹ raised to that, which understates the entropy of what is loosely bound.", "°C": [200, 300, 400], "forward": {"rev-vdW-DF2_zero_point_change_to_the_top_eV": -0.15, "rev-vdW-DF2_prefactor_over_the_top_at_300_°C_per_s": "3.2e+12", "log10_rate_constant_per_s": {"rev-vdW-DF2": [1.8, 3.7, 5.1], "r²SCAN+rVV10": [3.0, 4.7, 5.9], "optB88-vdW": [0.7, 2.8, 4.3], "RPBE": [0.0, 2.2, 3.8], "range": [3.0, 2.5, 2.1], "range_without_RPBE": [2.3, 1.9, 1.6]}}, "backward": {"rev-vdW-DF2_zero_point_change_to_the_top_eV": -0.04, "rev-vdW-DF2_prefactor_over_the_top_at_300_°C_per_s": "2.8e+11", "log10_rate_constant_per_s": {"rev-vdW-DF2": [5.7, 6.7, 7.4], "r²SCAN+rVV10": [7.6, 8.2, 8.7], "optB88-vdW": [3.9, 5.2, 6.1], "RPBE": [2.9, 4.4, 5.4], "range": [4.7, 3.8, 3.3], "range_without_RPBE": [3.7, 3.0, 2.6]}}, "from_the_gas": {"about": "Of an ideal gas that is trapped at every collision, and then either leaves or takes this step, on 15 sites a nm².", "collisions_per_site_and_s_at_10_Pa": [15000.0, 14000.0, 13000.0], "log10_chance_per_collision": {"rev-vdW-DF2": [-5.0, -4.8, -4.6], "r²SCAN+rVV10": [-5.2, -4.9, -4.7], "optB88-vdW": [-5.3, -5.0, -4.8], "RPBE": [-11.5, -10.2, -9.2], "range": [6.5, 5.4, 4.6], "range_without_RPBE": [0.3, 0.2, 0.2]}}}, "in_rev-vdW-DF2": {"apart": {"C2H4*": "C to 1 Al (×2)", "CH2CH*": "C to 1 Al", "H*": "H to 1 Al"}, "along_the_path": {"before": {"eV_against_the_top_on_the_structures_mesh": -1.13, "parting_C4–H6_Å": 1.11, "bonded": "C to 1 Al (×2)"}, "top": {"eV_against_the_top_on_the_structures_mesh": 0.0, "parting_C4–H6_Å": 1.49, "bonded": "C to 1 Al (×2); H to 1 Ru"}, "after": {"eV_against_the_top_on_the_structures_mesh": -0.48, "parting_C4–H6_Å": 2.73, "bonded": "C to 1 Al; H to 1 Ru"}}, "at_the_top": {"bonds_to_the_slab_Å": {"C1–Al(s)": [2.1], "C4–Al(s)": [2.01], "H6–Ru(s)": [1.82]}, "own_bonds_Å": {"C1–H2": 1.1, "C1–H3": 1.1, "C1–C4": 1.46, "C4–H5": 1.11}, "bader_charge_e": -1.45, "bader_charges_e": {"C1": -0.54, "H2": -0.01, "H3": -0.01, "C4": -0.66, "H5": -0.01, "H6": -0.22}, "work_function_eV": {"clean": 3.36, "with_it": 3.6}, "d_band_centre_of_the_bonded_atoms_when_clean_eV": -1.24, "largest_move_of_a_slab_atom_Å": 0.24, "wavenumbers_cm-1": "663i 159 233 300 419 468 611 720 869 940 946 1098 1168 1249 1396 2877 2943 3010", "structure_Å": "C1 0.00 0.00 2.19; H2 -0.86 0.66 2.37; H3 0.09 -0.78 2.96; C4 1.21 0.69 1.78; H5 2.13 0.43 2.35; H6 1.73 -0.04 0.60; Al(s) -0.40 -0.60 0.22; Al(s) 1.30 1.95 0.21; Ru(s) 1.75 -0.18 -1.22"}}, "notes": ["No barrier was sought between the gas and its adsorbed state."], "run_times": ["a search for a fragment's poses with the learned potential PET-MAD (90 atoms): 110 s on 16 vCPUs (AMD EPYC).", "a search for a step's saddles with the learned potential PET-MAD (90 atoms): 1,026 s on 16 vCPUs (AMD EPYC).", "rev-vdW-DF2 search for a saddle and its ends in our DFT code, with the learned potential PET-MAD choosing the steps (90 atoms): 595 s on 16 vCPUs (AMD EPYC).", "rev-vdW-DF2 relaxation of a slab in our DFT code (84 atoms): 28 s on 16 vCPUs (AMD EPYC).", "rev-vdW-DF2 single point on a slab in our DFT code, with a search for lower electronic states, 3 runs (84 to 90 atoms): 19 to 250 s each on 16 vCPUs (AMD EPYC).", "r²SCAN+rVV10 single point on a slab in our DFT code, with a search for lower electronic states, 2 runs (84 to 90 atoms): 89 to 185 s each on 16 vCPUs (AMD EPYC).", "optB88-vdW single point on a slab in our DFT code, with a search for lower electronic states, 2 runs (84 to 90 atoms): 42 to 62 s each on 16 vCPUs (AMD EPYC).", "RPBE single point on a slab in our DFT code, with a search for lower electronic states, 2 runs (84 to 90 atoms): 21 to 49 s each on 16 vCPUs (AMD EPYC).", "searches for saddles and their ends with a learned potential, and not DFT (90 atoms): 24 s on one shared H100.", "rev-vdW-DF2 force constants of an adsorbate by finite differences in our DFT code (90 atoms): 629 s on 16 vCPUs (AMD EPYC)."]}